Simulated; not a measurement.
{"formula": "EuBe13", "space_group": "Fm-3c", "property": "Bader charges", "method": {"name": "r²SCAN, with Bader's analysis of the density", "program": "our DFT code", "known_error": "In our tests on over 100 crystals, our DFT code's and VASP's mean charges of an element differed by 0.01 e in the median, and by about 0.3 e at most, in perchlorates, where our DFT code's match a calculation with all the electrons."}, "notes": ["Sites are numbered by element in the order of the structure's list, and are given only where an element's atoms differ by 0.05 e or more.", "A Bader charge is not an oxidation state: in a salt it's usually smaller, and in an alloy it also counts how the atoms share the space.", "Our own script averages the atoms' charges, and gives any maximum of the density on a bond between two like atoms of a non-metal or metalloid to those atoms.", "Electrons between the atoms, as in an electride, count as an atom's unless the density has a maximum there.", "The remaining notes are on the crystal's structure and ground state.", "r²SCAN puts Eu's filled 4f levels too high, which narrows the gap of a compound of divalent Eu or closes it, and its volume can be 5% too small. It also binds trivalent Eu too weakly, by about 0.6 eV for each Eu atom beyond its usual error, in our test against measurement.", "r²SCAN can choose the wrong magnetic order in a metal."], "structure": {"cell": {"a": 10.291}, "sites": [["Eu", "8a", 0.25, 0.25, 0.25], ["Be", "8b", 0, 0, 0], ["Be", "96i", 0, 0.1125, 0.1761]], "relaxed_in": "r²SCAN", "starting_structure": "a calculated one from the Materials Project"}, "values": {"mean_charges_e": {"Eu": 1.25, "Be": -0.1}, "charges_of_unlike_sites_e": {"Be1": -7.38, "Be2": 0.51}, "mean_basin_volumes_Å3": {"Eu": 17.3, "Be": 9.1}}, "ground_state": {"method": "r²SCAN", "program": "our DFT code", "energy_above_hull_meV_per_atom": 0, "magnetic_order": "ferromagnetic"}, "run_times": {"this_property": ["Our DFT code, r²SCAN single point with Bader charges (28 atoms, 7×7×7 k-mesh, spin-polarised): 2.0 min on 16 vCPUs (AMD EPYC)."]}}